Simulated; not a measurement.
{"formula": "Ni8Ga2Al", "space_group": "Immm", "property": "magnetocrystalline anisotropy and orbital moments", "method": {"name": "r²SCAN with spin–orbit coupling, in the projected form, by second variation, summed by tetrahedra, without the spins' canting", "program": "dft", "known_error": "On 20 ferromagnetic metals in our tests, given their measured structures and orders, it had the measured easy direction for 16 and the anisotropy constant within a factor of two for 10, but another order can reverse its sign. r²SCAN has no unique form for spins that can tilt. On 60 random magnets with small cells, in the DFT code but with smearing, older PAW data and coarser k-meshes, the spin–orbit part in its multicollinear form, which we trust less, differed from the projected form's by a median of 21%, and had the other sign for 6."}, "notes": ["The anisotropy is for 0 K, and includes the dipolar energy. We haven't tested the orbital moments against measurements.", "An element's sites are numbered as they come in the structure."], "caution": "The crystal's structure or ground state is in some doubt; see the notes after the results.", "structure": {"cell": {"a": 3.568, "b": 6.72, "c": 10.745}, "sites": [["Ni", "4g", 0, 0.258, 0], ["Ni", "4i", 0, 0, 0.1633], ["Ni", "8l", 0, 0.246, 0.3343], ["Ga", "4j", 0.5, 0, 0.3338], ["Al", "2b", 0, 0.5, 0.5]], "relaxed_in": "r²SCAN", "starting_structure": "a calculated one from the Alexandria database"}, "values": {"anisotropy_constant_MJ_per_m3": 0.29, "anisotropy_energy_meV_per_magnetic_atom": 0.029, "easy_axis": "b", "direction_is_clear_of_the_k_point_error": true, "spin_magnetisation_T": 0.18, "orbital_moments_μB": {"spins along b": {"Ni1": 0.024, "Ni2": 0.032, "Ni3": 0.018}, "spins along c": {"Ni1": 0.017, "Ni2": 0.036, "Ni3": 0.011}}}, "ground_state": {"method": "r²SCAN", "program": "dft", "energy_above_hull_meV_per_atom": 106, "magnetic_order": "ferromagnetic"}, "notes_on_the_results": {"notes": ["Spin–orbit coupling is added to the collinear state by second variation. In r²SCAN the spin moments within atomic spheres are Ni1 0.29, Ni2 0.43, Ni3 0.22 μB.", "The easiest direction is b. Spins along c cost 0.0292 meV per magnetic atom more, and along a, the hardest, 0.0292. The barrier between the first two is K = 0.290 MJ/m³, to within about 0.040 from the k-points and how they are summed.", "In meV per magnetic atom, the energy along c less that along b is made of +0.0343 from spin–orbit coupling in second variation with smearing, −0.0051 from removing the smearing and +0.0000 from the dipolar fields between the atoms (without a sample's shape). Half the change in each element's spin–orbit energy is Ni +0.0355, Ga −0.0015, Al −0.0001. That splits what two elements cause together equally between them, and would add up to the first part if second order were exact.", "Orbital moments are means over a site's atoms, projected on orthogonalised (Löwdin) atomic orbitals, in second variation, and positive where parallel to the atom's spin.", "The anisotropy field 2|K|/M would be 3.99 T and the hardness 3.30, but no field, magnetic hardness or energy product is given as a value where μ₀M is under 0.2 T.", "The dipolar part is summed over the spin density of the run without spin–orbit coupling. It leaves out each atom's field on itself, taking an atom to be all the points that lie nearest to it.", "In its projected form, r²SCAN sees the spin density only along the direction that is being tested, so a tilt of the spins away from that direction has no exchange field. Symmetry lets the spins cant when they lie along some of these directions. The projected form leaves out the energy of that canting, which can exceed the whole anisotropy, and reverse its sign.", "The finest k-mesh has 3,456 points. The directions' energies are summed on it by tetrahedra, which have no smearing but converge more slowly with the k-mesh. The density, the spin and orbital moments and the elements' shares have a Gaussian smearing of 0.1 eV. The PAW data and the cutoff, of 528 eV, are the defaults of the DFT code.", "The remaining notes are on the crystal's structure and ground state.", "DFT often gives a metal weak moments that the real one lacks, so this one's may not be real."]}, "run_times": {"this_property": ["r²SCAN single point (11 atoms, 432 k-points, spin-polarised): 38 s on 8 vCPUs (Intel Xeon).", "NumPy and SciPy, dipolar sum over the spin density: 5 s on 8 vCPUs (Intel Xeon).", "r²SCAN single point with force-theorem magnetic anisotropy, continued from the converged state (11 atoms, 432 k-points, 3,456-point k-mesh for the non-self-consistent bands, spin-polarised): 7.0 min on 8 vCPUs (Intel Xeon).", "Together these used 62 vCPU-minutes."]}}